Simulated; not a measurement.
{"film": "amorphous In–Ga oxide (In:Ga = 3:1)", "defect": "one added H", "method": "Plane-wave PAW DFT in VASP 6.6.1, with the potentials In_d, Ga_d_GW, Zn, O and H, at 450 eV, in a periodic amorphous cell of about 72 metal atoms, made self-consistent at the one k-point (¼, ¼, ¼). Each run begins with a rough one in PBEsol, which in a charged cell gives a BRMIX warning, as it starts from neutral atoms. Every run is a single point at a structure that r²SCAN relaxed in our DFT code, in a cell that a learned potential had quenched. A defect's structure is a minimum from a search about one site. It needn't be the lowest there, nor its charge the stable one. The cell has one defect for about 100 O, and a uniform background cancels any charge. Its O are matched to the perfect film's by the least movement, which also names any vacant site, and a distance from the defect is from the nearest of that site and its H. The O K edge is the absorption of X-rays by one O's 1s electron, in the dipole approximation, as the mean of three polarisations. The cell is made self-consistent, without spin, with a whole 1s electron or half of one taken from that O and from the cell, in the meta-GGA r²SCAN or LAK. With that density held, the empty levels are found at four special k-points. A line's energy is its level, plus the cost in total energy of the whole hole in the same functional, plus one constant for each method, which puts crystalline ZnO's highest peak at 537.6 eV, the median of seven published spectra, which span 1.1 eV. Lines are Gaussians, 1 eV wide at half height, and there are no vibrations or excitations of a second electron. Everything is for 528 to 548 eV. The edge is where the cross-section first reaches 0.25 Mb, the mean energy is weighted by it, and a peak is a maximum that stands out by 3% of the highest. An initial-state shift is the depth of r²SCAN's 1s level with no hole, less the mean in the perfect cell. For that, the levels of the half of the atoms that lie furthest from the defect are aligned with the perfect cell's. The O is the hydroxyl's, or at a vacancy the one within 4 Å whose level the vacancy changes most, up or down. It's compared with the O at the same site of the perfect film. A film's spectrum would be the mean over all its O. The initial-state shifts aren't corrected for the charged defect's periodic images or background. In, Ga and Zn count as bonded to O within 2.65, 2.35 and 2.5 Å, and to H within 2.45, 2.2 and 2.25, and H to O within 1.3.", "film's_making": "The film is modelled by 8 cubic, periodic and stoichiometric cells of 180 atoms, with no surface and no hydrogen of their own. A learned potential cooled each from a melt, at 10 K/ps from 1,900 to 700 K, at no pressure. r²SCAN relaxed the cells to zero pressure, though a cube keeps a shear stress of about 1 GPa, and aged them: it put a vacancy (neutral, and +2) or a proton at each O, or a hydride beside each metal atom, relaxed, undid that and relaxed again, and kept any form that was over 0.04 eV lower with no O–O or metal–metal bond. A wider search can still find lower ones. A sputtered or ALD film isn't made so, and its structure may differ.", "known_errors": "At three sites in r²SCAN with a whole hole, a 3×3×3 mesh in place of the four k-points changed the cross-section by 1% on average, and moved the edge and peaks by at most 0.1 eV, though a faint peak can come or go. No larger cell was tried, and no second code has repeated a spectrum.", "lab_check": "Six measured peaks of crystalline β-Ga₂O₃, In₂O₃ and Mg(OH)₂ were compared with our nearest ones. On the scale that we had fixed beforehand, from the highest peaks of ZnO and MgO, r²SCAN's with a whole hole were 1.0 eV off on average, or 30% of the peaks' spacing, which misses our bar of 15%. That matched different peaks of MgO, so after seeing the spectra we set the scale here on ZnO alone. On it the miss is 0.5 eV (15%) with a whole hole in either functional, which is no fresh test. Half a hole does as well on the oxides, but gives no separate first peak in the hydroxide. The heights weren't checked, and we found no measured spectrum of a film like these or of a defect.", "series": "O K edges: added H atoms in amorphous In–Ga oxide (In:Ga = 3:1)", "cell": {"name": "cell 1, site 98", "atoms_with_no_defect": "In54 Ga18 O108", "side_Å": 13.27, "film's_density_g/cm³": 6.51}, "charge": "+1", "hydrogen_is": "a hydroxyl", "atoms_within_4_Å_of_the_defect_or_described_below,_by_their_numbers_in_this_cell,_xyz_in_Å": "H 180: 0.00 0.00 0.00; O 171: 0.60 -0.54 0.54; O 112: -1.46 0.01 -1.76; In 28: 1.64 -2.02 -0.74; O 98: 0.55 2.11 1.72; In 24: -0.86 -1.93 1.86; O 123: -2.54 -0.90 0.83; In 21: 1.86 0.50 2.09; O 170: -0.56 2.65 -1.01; Ga 57: -0.68 1.50 -2.45; In 29: 1.37 2.87 -0.14; O 157: 0.62 -1.75 -2.63; O 80: 0.38 -3.22 0.60; O 159: 1.13 1.51 -2.85; O 179: 0.62 -0.68 3.35; O 114: 2.99 1.70 0.58; O 93: 3.01 -0.69 -1.70; In 9: -3.43 -0.02 -0.91; In 17: -1.46 -1.86 -2.84; O 158: -3.36 1.74 0.39; In 27: -3.08 0.71 2.30", "about_this_form": ["A wider search in r²SCAN has since found a lower form at this site and charge.", "The film doesn't go back once this defect is undone, so its changes include a lasting rearrangement."], "O": "atom 171", "is": "a hydroxyl's O", "neighbours_(and_how_many_O_each_metal_has)": "In at 2.21 Å (6 O), In at 2.25 Å (6 O), In at 2.41 Å (7 O); H at 0.973 Å", "from_the_defect_Å": 0.97, "in_the_perfect_film": "In at 2.05 Å (5 O), In at 2.11 Å (6 O), In at 2.15 Å (6 O)", "moved_from_there_Å": 1.78, "initial-state_shift_in_r²SCAN_eV": 0.77, "of_which_the_change_from_the_perfect_film_eV": 0.81, "absorption_in_the_perfect_film": {"cross-section_in_Mb_at_every_0.5_eV_from_528_eV": {"r²SCAN, whole hole": "0.00 0.00 0.00 0.00 0.01 0.04 0.10 0.22 0.46 0.84 1.23 1.39 1.10 0.69 0.49 0.50 0.54 0.56 0.58 0.54 0.46 0.44 0.50 0.54 0.51 0.44 0.41 0.40 0.39 0.40 0.42 0.44 0.43 0.39 0.35 0.33 0.35 0.36 0.38 0.42 0.45", "r²SCAN, half a hole": "0.00 0.00 0.00 0.01 0.03 0.07 0.14 0.26 0.46 0.75 1.16 1.48 1.36 0.92 0.68 0.65 0.66 0.72 0.73 0.63 0.55 0.58 0.66 0.65 0.57 0.52 0.50 0.48 0.48 0.49 0.51 0.51 0.48 0.42 0.37 0.38 0.39 0.40 0.43 0.47 0.51", "LAK, whole hole": "0.00 0.00 0.00 0.00 0.01 0.04 0.11 0.23 0.50 0.90 1.24 1.34 1.04 0.68 0.51 0.50 0.52 0.54 0.52 0.47 0.41 0.41 0.47 0.51 0.50 0.44 0.41 0.40 0.38 0.40 0.42 0.44 0.42 0.38 0.33 0.32 0.34 0.36 0.38 0.42 0.45"}, "peaks_in_eV_(and_Mb)": {"r²SCAN, whole hole": "533.4 (1.40), 537.0 (0.58), 539.5 (0.54), 543.6 (0.44)", "r²SCAN, half a hole": "533.6 (1.49), 536.8 (0.74), 539.2 (0.67)", "LAK, whole hole": "533.3 (1.35), 536.6 (0.54), 539.6 (0.51), 543.6 (0.44)"}, "edge_eV": {"r²SCAN, whole hole": 531.59, "r²SCAN, half a hole": 531.47, "LAK, whole hole": 531.55}, "mean_energy_eV": {"r²SCAN, whole hole": 538.29, "r²SCAN, half a hole": 538.33, "LAK, whole hole": 538.26}}, "absorption_with_the_defect": {"cross-section_in_Mb_at_every_0.5_eV_from_528_eV": {"r²SCAN, whole hole": "0.00 0.00 0.00 0.00 0.00 0.00 0.00 0.00 0.01 0.04 0.11 0.24 0.49 0.83 1.26 1.55 1.56 1.30 0.80 0.59 0.62 0.63 0.60 0.63 0.66 0.64 0.64 0.64 0.61 0.53 0.48 0.43 0.37 0.34 0.30 0.30 0.32 0.31 0.30 0.29 0.28", "r²SCAN, half a hole": "0.00 0.00 0.00 0.00 0.00 0.00 0.00 0.01 0.03 0.07 0.13 0.23 0.38 0.60 0.90 1.08 1.06 1.07 0.98 0.85 0.91 0.88 0.83 0.88 0.89 0.88 0.86 0.82 0.75 0.70 0.65 0.54 0.47 0.42 0.39 0.41 0.40 0.37 0.33 0.31 0.31", "LAK, whole hole": "0.00 0.00 0.00 0.00 0.00 0.00 0.00 0.00 0.01 0.04 0.11 0.23 0.48 0.85 1.32 1.66 1.60 1.29 0.80 0.54 0.55 0.58 0.55 0.56 0.61 0.60 0.60 0.62 0.61 0.55 0.49 0.44 0.37 0.34 0.31 0.30 0.30 0.30 0.29 0.28 0.27"}, "peaks_in_eV_(and_Mb)": {"r²SCAN, whole hole": "535.7 (1.58), 540.0 (0.66)", "r²SCAN, half a hole": "535.6 (1.08), 538.1 (0.92), 539.8 (0.89)", "LAK, whole hole": "535.6 (1.68), 541.7 (0.62)"}, "edge_eV": {"r²SCAN, whole hole": 533.53, "r²SCAN, half a hole": 533.56, "LAK, whole hole": 533.55}, "mean_energy_eV": {"r²SCAN, whole hole": 539.02, "r²SCAN, half a hole": 539.64, "LAK, whole hole": 538.96}}, "change_from_the_perfect_film_eV": {"edge": {"r²SCAN, whole hole": 1.94, "r²SCAN, half a hole": 2.1, "LAK, whole hole": 2.0}, "mean energy": {"r²SCAN, whole hole": 0.72, "r²SCAN, half a hole": 1.31, "LAK, whole hole": 0.7}}, "run_times": ["r²SCAN ground state, with core levels and field gradients, in VASP, 2 runs (180 to 181 atoms): 640 to 809 s each on 16 vCPUs (AMD EPYC, Intel Xeon).", "r²SCAN single point with a core hole, and its absorption at that density, in VASP, 2 runs (180 to 181 atoms): 2,214 to 2,746 s each on 16 vCPUs (Intel Xeon).", "r²SCAN single point with half a core hole, and its absorption at that density, in VASP, 2 runs (180 to 181 atoms): 2,212 to 3,339 s each on 16 vCPUs (AMD EPYC, Intel Xeon).", "LAK single point with a core hole, and its absorption at that density, in VASP, 2 runs (180 to 181 atoms): 2,369 to 2,488 s each on 16 vCPUs (Intel Xeon).", "LAK ground state, with core levels and field gradients, in VASP, 2 runs (180 to 181 atoms): 821 to 838 s each on 16 vCPUs (Intel Xeon)."]}